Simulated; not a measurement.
{"formula": "Cs3CeY2Se6", "space_group": "C2/m", "property": "magnetic ordering temperature, exchange couplings and magnons", "method": {"name": "r²SCAN+rVV10 fit to collinear orders' energies, with a classical Monte Carlo", "program": "The DFT code and UppASD 6.0.2", "known_error": "Our tests had too few crystals with such spins to give its error."}, "notes": ["These values belong to the calculated collinear order, which may well not be the real one, and another order would have others.", "The couplings are from the energies of collinear orders, with the relaxed crystal held. 10 runs were made, in cells of up to 24 atoms. The k-meshes have 24 to 30 points.", "The Curie–Weiss temperature is much rougher than an ordering temperature, and can have the wrong sign where couplings compete.", "With the same couplings, quantum spins S would have mean-field and Curie–Weiss temperatures (S + 1)/S times as large as these classical ones.", "The remaining notes are on the crystal's structure and ground state.", "r²SCAN leaves the 4f electron of trivalent Ce at the Fermi level, which can make an insulator a metal. A partly filled 4f shell has several states in r²SCAN, and a calculation can end in one that is up to 0.1 eV per atom above the lowest.", "Beside the open 4f shell of trivalent Ce, Eu or Yb, the gap in r²SCAN+rVV10 usually opens at the 4f levels, and was 4 to 8 times too narrow in our tests on five oxides.", "r²SCAN+rVV10 can choose the wrong magnetic order, or give one to a crystal that really has none."], "caution": "Some of these results are doubtful; see the notes after them.", "structure": {"cell": {"a": 7.412, "b": 12.838, "c": 8.675, "beta": 106.56}, "sites": [["Cs", "2a", 0, 0, 0], ["Cs", "4g", 0, 0.3354, 0], ["Ce", "2d", 0, 0.5, 0.5], ["Y", "4h", 0, 0.1669, 0.5], ["Se", "4i", 0.2199, 0, 0.6876], ["Se", "8j", 0.2343, 0.3287, 0.6887]], "relaxed_in": "r²SCAN+rVV10", "starting_structure": "a calculated one from the Alexandria database"}, "values": {"curie_temperature_K": null}, "ground_state": {"method": "r²SCAN+rVV10", "program": "dft", "energy_above_hull_meV_per_atom": 3, "magnetic_order": "ferromagnetic", "kind_of_order_is_decided_in_this_method": false}, "notes_on_the_results": {"notes": ["Those differ slightly, which adds to the error of any difference between the runs, and can by itself fail a check.", "Because of the f moments of Ce, none of the figures below is given as a value.", "They are fitted to E = −Σ J e·e over pairs of unit vectors, so a positive J favours parallel spins. There are 3 couplings, out to 8.7 Å, which take in those of longer bonds. Of the couplings, 1 is too small to tell from none, and taken as none. The fit misses the energies by 0.00 meV per spin, where those energies span 0.19 meV per spin. The spins are Ce 1.0 μB, by the orders' net moments. Spin–orbit coupling is left out, and the functional describes the f moments of Ce badly, so what follows may be far from the truth.", "The chief couplings in meV, each with the first atom's number of such neighbours: Ce–Ce +0.05 (6 at 7.41 Å).", "All of one atom's couplings add up to: Ce +0.28 meV.", "In the model this order is stable against every small turn, so no spiral, canting or other order lies lower.", "In a classical Monte Carlo (UppASD) it orders at 0.51 K, against 1.1 K in mean field. In one direction its order has next to no stiffness, since its layers or chains are hardly coupled or since couplings cancel, and a lone layer or chain of such spins never quite orders. So the Monte Carlo's figure is only an estimate: the temperature at which the order spreads across the finite sample that was simulated, or across one of its layers. Whether and where the real crystal orders would depend on its anisotropy and on quantum fluctuations, which are left out. The Curie–Weiss temperature is +1.1 K for these classical spins.", "Magnons, by UppASD's linear spin-wave theory without anisotropy: their band is 0.83 meV wide, and some spins twist almost freely, at least in one direction, so no stiffness is given for the long waves.", "The remaining notes are on the crystal's structure and ground state.", "The magnetic order is undecided, since the lowest states are too close to rank with confidence. The spins lie 7.4 Å or more apart and hardly couple, so they would be paramagnetic at all but the lowest temperatures."]}, "run_times": {"this_property": ["r²SCAN+rVV10 single point, 4 runs (24 atoms, 24 k-points, spin-polarised): 44 to 78 s each on 16 vCPUs (Intel Xeon), summing to 4.0 min.", "r²SCAN+rVV10 single point, 6 runs (24 atoms, spin-polarised): from 66 s to 2.0 min (both of those: 30 k-points) on 16 vCPUs (Intel Xeon), summing to 8.9 min.", "UppASD, classical Heisenberg Monte Carlo temperature scan with the model's ground state and spin waves (1 spin and 3 couplings per cell, supercells of some thousands of spins): 34 s on 16 vCPUs (AMD EPYC).", "Together these used 3.6 vCPU-hours."]}}